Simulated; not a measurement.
{"formula": "YMg3", "space_group": "Pm-3m", "property": "Bader charges", "method": {"name": "r²SCAN, with Bader's analysis of the density", "program": "our DFT code", "known_error": "In our tests on over 100 crystals, our DFT code's and VASP's mean charges of an element differed by 0.01 e in the median, and by about 0.3 e at most, in perchlorates, where our DFT code's match a calculation with all the electrons."}, "notes": ["A Bader charge is not an oxidation state: in a salt it's usually smaller, and in an alloy it also counts how the atoms share the space.", "Our own script averages the atoms' charges, and gives any maximum of the density on a bond between two like atoms of a non-metal or metalloid to those atoms.", "Electrons between the atoms, as in an electride, count as an atom's unless the density has a maximum there."], "caution": "The crystal's structure or ground state is in some doubt; see the notes after the results.", "structure": {"cell": {"a": 4.666}, "sites": [["Y", "1a", 0, 0, 0], ["Mg", "3c", 0, 0.5, 0.5]], "relaxed_in": "r²SCAN", "starting_structure": "a calculated one from the Alexandria database"}, "values": {"mean_charges_e": {"Y": 0.96, "Mg": -0.32}, "mean_basin_volumes_Å3": {"Y": 23.4, "Mg": 26.0}}, "ground_state": {"method": "r²SCAN", "program": "our DFT code", "energy_above_hull_meV_per_atom": 27, "magnetic_order": "antiferromagnetic"}, "notes_on_the_results": {"notes": ["The remaining notes are on the crystal's structure and ground state.", "The crystal lies 27 meV per atom above another structure of this formula, one from the Materials Project in space group Fm-3m.", "Only some starts reach its moments, and DFT often gives such a metal moments that the real one lacks, so this one's may not be real."]}, "run_times": {"this_property": ["Our DFT code, r²SCAN single point with Bader charges, 2 runs (8 atoms, 10×10×10 k-mesh, spin-polarised): 43 to 47 s each on 4 vCPUs (Intel Xeon)."]}}